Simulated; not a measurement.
{"formula": "ScZrMnSi2", "space_group": "C2/m", "property": "magnetic ground state among collinear orders", "method": {"name": "r²SCAN", "program": "dft", "known_error": "On metals of V to Ni other than oxides and halides in our tests, it told rightly whether a magnet has a net moment or is an antiferromagnet in 82 of 96, made strong magnets' net moments 14% too large on average, and gave moments to 13 of 22 that have no magnetic order. Its competing phases and elements may have used any of our builds. Put on one zero, their energies agreed within 0.13 meV per atom in nine of ten, but about one magnetic run in fifty ended in another state."}, "notes": ["The moments are spins alone, and a site's is that within a sphere whose radius is about 0.4 of its atom's shortest bond.", "Plain r²SCAN's moments in the antiferromagnetic metals that we tested were about right where the measured ones are large, but 1 to 2 μB too high where those are about 2 μB or less. Plain r²SCAN also gives moments, small or large, to many metals that have no magnetic order."], "caution": "Some of these results are doubtful; see the notes after them.", "structure": {"cell": {"a": 10.169, "b": 3.93, "c": 9.555, "beta": 118.01}, "sites": [["Sc", "4i", 0.0093, 0, 0.1787], ["Zr", "4i", 0.1883, 0, 0.6063], ["Mn", "4i", 0.2793, 0, 0.1327], ["Si", "4i", 0.3666, 0, 0.9347], ["Si", "4i", 0.4816, 0, 0.6169]], "relaxed_in": "r²SCAN", "starting_structure": "a calculated one from the Open Quantum Materials Database"}, "values": {"magnetic_order": "antiferromagnetic", "kind_of_order_is_decided_in_this_method": true, "net_moment_μB_per_formula_unit": 0.0, "site_moments_μB": {"Sc": [0.05, -0.05], "Zr": [0.16, -0.16], "Mn": [2.98, -2.98]}, "list_of_orders": [{"order": "the ground state's order (spins opposed in all of the Mn–Mn pairs at 3.01 Å, all at 5.04 Å and all at 6.33 Å)", "energy_meV_per_magnetic_atom": -93}, {"order": "spins opposed in all of the Mn–Mn pairs at 3.01 Å, all at 5.04 Å and none at 6.33 Å", "energy_meV_per_magnetic_atom": -73}, {"order": "spins opposed in none of the Mn–Mn pairs at 3.01 Å, none at 5.04 Å and all at 6.33 Å", "energy_meV_per_magnetic_atom": -14.7}, {"order": "parallel spins", "energy_meV_per_magnetic_atom": 0}]}, "ground_state": {"method": "r²SCAN", "program": "dft", "energy_above_hull_meV_per_atom": 20}, "notes_on_the_results": {"notes": ["By their coarse meshes of k-points, the list's energies can be several meV off.", "Spins are opposed in all of the Mn–Mn pairs at 3.04 Å and in none at 3.93 Å. The spins form alternating (001) layers, 2.2 to 6.2 Å apart.", "This is the lowest state found from 13 collinear starts. The list's distances and energies, per Mn, are from rougher runs with fewer k-points, on the structure relaxed from parallel spins. With the two compared states relaxed and with the full k-points, this state lies 100 meV per Mn below parallel spins. The list leaves out further states, from +0.4 up."]}}